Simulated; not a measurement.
{"formula": "Y6C2SeS3", "space_group": "C2/m", "property": "Bader charges", "method": {"name": "r²SCAN, with Bader's analysis of the density", "program": "our DFT code", "known_error": "In our tests on over 100 crystals, our DFT code's and VASP's mean charges of an element differed by 0.01 e in the median, and by about 0.3 e at most, in perchlorates, where our DFT code's match a calculation with all the electrons."}, "notes": ["Sites are numbered by element in the order of the structure's list, and are given only where an element's atoms differ by 0.05 e or more.", "A Bader charge is not an oxidation state: in a salt it's usually smaller, and in an alloy it also counts how the atoms share the space.", "Our own script averages the atoms' charges, and gives any maximum of the density on a bond between two like atoms of a non-metal or metalloid to those atoms.", "Electrons between the atoms, as in an electride, count as an atom's unless the density has a maximum there."], "values": {"mean_charges_e": {"Y": 1.81, "C": -2.36, "Se": -1.49, "S": -1.55}, "charges_of_unlike_sites_e": {"Y1": 1.84, "Y2": 1.81, "Y3": 1.78, "S1": -1.61, "S2": -1.52}, "mean_basin_volumes_Å3": {"Y": 14.8, "C": 21.7, "Se": 28.5, "S": 27.4}}, "structure": {"cell": {"a": 16.786, "b": 3.795, "c": 7.84, "beta": 103.42}, "sites": [["Y", "4i", 0.1732, 0, 0.124], ["Y", "4i", 0.1759, 0, 0.5645], ["Y", "4i", 0.4822, 0, 0.729], ["C", "4i", 0.3313, 0, 0.6642], ["Se", "2a", 0, 0, 0], ["S", "2c", 0, 0, 0.5], ["S", "4i", 0.3384, 0, 0.165]], "relaxed_in": "r²SCAN", "starting_structure": "a calculated one from the Alexandria database"}, "ground_state": {"method": "r²SCAN", "program": "our DFT code", "energy_above_hull_meV_per_atom": 25, "magnetic_order": "none"}, "run_times": {"this_property": ["Our DFT code, r²SCAN single point with Bader charges (12 atoms, 392 k-points): 15 s on 16 vCPUs (AMD EPYC)."]}}